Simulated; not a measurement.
{"formula": "Sc6GaTe3S2", "space_group": "C2/m", "property": "electric field gradients and quadrupole couplings", "method": {"name": "r²SCAN", "program": "dft", "known_error": "In our tests on 74 crystals, 83 quadrupole couplings of various elements lay typically 10% from the measured ones, and within 25% four times in five, though small ones can be far off."}, "notes": ["The gradients are for atoms at rest. Vzz is the tensor's principal value of largest size. A coupling is the size of eQVzz/h, for the isotope's tabulated quadrupole moment Q (Stone, IAEA, INDC(NDS)-0833, 2021). A site's number counts its element's sites in the structure's order.", "Spin–orbit coupling is left out, which can move the gradients at and beside Te. In our tests it moved some heavy elements' by next to nothing, and Bi's in Bi₂Se₃ by over half."], "caution": "Some of these results are doubtful; see the notes after them.", "values": {"sites": {"Sc1": {"Vzz_1e21_V_per_m2": -2.15, "asymmetry": 0.08, "isotope": "45Sc", "quadrupole_coupling_size_MHz": 11.5, "highest_NQR_line_MHz": 2.45}, "Sc2": {"Vzz_1e21_V_per_m2": -2.25, "asymmetry": 0.06, "isotope": "45Sc", "quadrupole_coupling_size_MHz": 12.0, "highest_NQR_line_MHz": 2.56}, "Ga": {"Vzz_1e21_V_per_m2": 0.86, "asymmetry": 0.24, "Vzz_axis": "at 55° to its shortest bond (to Sc)", "isotope": "69Ga", "quadrupole_coupling_size_MHz": 3.55, "highest_NQR_line_MHz": 1.79}, "Te1": {"Vzz_1e21_V_per_m2": 6.48, "asymmetry": 0.07}, "Te2": {"Vzz_1e21_V_per_m2": 6.31, "asymmetry": 0.02}, "S": {"Vzz_1e21_V_per_m2": -0.57, "asymmetry": 0.17, "isotope": "33S", "quadrupole_coupling_size_MHz": 0.951, "highest_NQR_line_MHz": 0.478}}}, "structure": {"cell": {"a": 6.794, "b": 11.751, "c": 7.005, "beta": 108.82}, "sites": [["Sc", "4i", 0.2642, 0, 0.7911], ["Sc", "8j", 0.2366, 0.1668, 0.2107], ["Ga", "2a", 0, 0, 0], ["Te", "2d", 0, 0.5, 0.5], ["Te", "4h", 0, 0.1661, 0.5], ["S", "4g", 0, 0.3333, 0]], "relaxed_in": "r²SCAN", "starting_structure": "a calculated one from the Alexandria database"}, "ground_state": {"method": "r²SCAN", "program": "dft", "energy_above_hull_meV_per_atom": 44, "magnetic_order": "none"}, "notes_on_the_results": {"notes": ["At Ga, a coarser mesh of k-points changes the gradient by 7%.", "By Löwdin's projections, Ga's p orbital along the axis of Vzz holds 0.98 electrons, and the two across it 1.01 each on average. These counts move charge from anions to cations, so they compare only between sites with like neighbours, and to about 0.03 electron. In our tests an imbalance of under 0.2 electron followed the gradient poorly.", "At Sc1, Sc2, Te1, Te2 and S, a coarser mesh of k-points may change the gradient by up to a quarter, or by 0.04 × 10²¹ V/m² where it is small."]}, "run_times": {"this_property": ["r²SCAN single point with electric field gradients, 2 runs (12 atoms): 15 s (360 k-points) and 28 s (720 k-points) on 16 vCPUs (AMD EPYC).", "r²SCAN single point (12 atoms, 360 k-points): 23 s on 16 vCPUs (AMD EPYC).", "Together these used 18 vCPU-minutes."]}}